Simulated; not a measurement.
{"formula": "CsNiMnCl6", "space_group": "C2", "property": "band gap", "method": {"name": "HSE06, without phonons or spin–orbit coupling", "program": "dft", "known_error": "In our tests on 44 magnetic insulators of 3d metals, HSE06 missed the measured gap, mostly an edge of absorption, by 0.7 eV on average, and was usually too wide."}, "notes": ["Whether the gap is direct is judged in the zone of the magnetic cell, which is twice as large as the crystal's primitive cell and folds its bands.", "The remaining notes are on the crystal's structure and ground state.", "r²SCAN+U+rVV10 can choose the wrong magnetic order, or give one to a crystal that really has none."], "values": {"band_gap_eV": 1.81, "gap_type": "direct", "least_direct_gap_eV": 1.81, "sizes_of_the_largest_moments_within_atomic_spheres_μB": {"Mn": 3.76, "Ni": 1.69}}, "structure": {"cell": {"a": 6.338, "b": 10.5, "c": 7.839, "beta": 92.03}, "sites": [["Cs", "2a", 0, 0, 0], ["Ni", "2b", 0, 0.664, 0.5], ["Mn", "2b", 0, 0.3238, 0.5], ["Cl", "4c", 0.1333, 0.4865, 0.6722], ["Cl", "4c", 0.1773, 0.8058, 0.6874], ["Cl", "4c", 0.1813, 0.1723, 0.6652]], "relaxed_in": "r²SCAN+U+rVV10 (U = 2.4 eV on Ni and 1.7 eV on Mn)", "starting_structure": "a calculated one from the Alexandria database"}, "ground_state": {"method": "r²SCAN+U+rVV10", "program": "dft", "energy_above_hull_meV_per_atom": 65, "band_gap_eV": 0.72, "magnetic_order": "antiferromagnetic"}, "run_times": {"this_property": ["HSE06 single point with band energies (18 atoms, 20 k-points, bands at 7 k-points, spin-polarised): 2.1 min on 16 vCPUs (Intel Xeon)."]}}